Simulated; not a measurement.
{"formula": "RbAuPSeS2", "space_group": "C2/m", "property": "relaxed structure and formation energy", "method": {"name": "r²SCAN+rVV10", "program": "dft"}, "notes": ["A learned potential took the relaxation's first steps, and DFT finished it. No distortion of lower symmetry was looked for, except any that an order of spins or orbitals brings, so the crystal may be unstable against one.", "The values with spin–orbit coupling rest on a further run, with no atom moved. All the others leave it out.", "The hull is built from a list of measured and predicted phases of these elements, in the same method. Most of those were relaxed by a learned potential and then loosely by DFT, which in a few left the potential's cell as it was.", "In our tests the cohesive energies of 22 transition metals missed by 0.4 eV per atom on average, and a compound carries its elements' errors in proportion.", "Our list of phases has no other structure of this formula, so none was compared.", "The gap in r²SCAN+rVV10 is typically 20 to 30% too narrow, by our tests."], "values": {"formation_energy_eV_per_atom": -0.658, "energy_above_hull_meV_per_atom": 2, "cohesive_energy_eV_per_atom": 3.5, "band_gap_eV": 1.71, "gap_is_direct": false, "least_direct_gap_eV": 1.74, "density_g_per_cm3": 4.9, "volume_Å3_per_atom": 25.78, "magnetic_order": "none", "formation_energy_with_spin_orbit_eV_per_atom": -0.651, "band_gap_with_spin_orbit_eV": 1.64, "least_direct_gap_with_spin_orbit_eV": 1.67, "dimensions_of_bonding": 3, "is_polar": false, "nearest_neighbours_Å": {"P–S": 2.07, "P–Se": 2.14, "Au–S": 2.3, "Rb–S": 3.46}, "neighbours": {"Rb": "6 S (2 at 3.46, 2 at 3.50 and 2 at 3.56 Å) and 3 Se (2 at 3.54 and 1 at 3.55 Å)", "Au": "2 S at 2.30 Å (179° apart)", "P": "2 S at 2.07 Å, 1 Se at 2.14 Å and 1 P at 2.26 Å", "Se": "1 P at 2.14 Å and 3 Rb (2 at 3.54 and 1 at 3.55 Å)", "S": "1 P at 2.07 Å, 1 Au at 2.30 Å (P–S–Au 101°) and 3 Rb (1 at 3.46, 1 at 3.50 and 1 at 3.56 Å)"}, "shortest_distances_of_other_pairs_Å": {"Au–Au": 3.49, "Rb–Au": 3.8}, "lowest_mixture_of_other_formulas": [{"formula": "Rb2Au2P2S6", "space_group": "C2/m", "share_of_atoms": 0.667, "formation_energy_eV_per_atom": -0.707, "structure_is_from": "OQMD"}, {"formula": "Rb2Au2P2Se6", "space_group": "C2/m", "share_of_atoms": 0.333, "formation_energy_eV_per_atom": -0.567, "structure_is_from": "Alexandria"}], "energy_above_that_mixture_meV_per_atom": 2}, "structure": {"cell": {"a": 12.237, "b": 6.999, "c": 7.922, "beta": 114.25}, "sites": [["Rb", "4i", 0.2048, 0, 0.7204], ["Au", "4g", 0, 0.2506, 0], ["P", "4i", 0.4709, 0, 0.3447], ["Se", "4i", 0.2799, 0, 0.2034], ["S", "8j", 0.056, 0.2546, 0.315]], "relaxed_in": "r²SCAN+rVV10", "before_relaxation": {"source": "a calculated one from the Open Quantum Materials Database", "space_group": "C2/m", "cell": {"a": 12.654, "b": 7.148, "c": 7.971, "beta": 111.87}, "sites": [["Rb", "4i", 0.2041, 0, 0.7231], ["Au", "4g", 0, 0.2545, 0], ["P", "4i", 0.4731, 0, 0.3465], ["Se", "4i", 0.2901, 0, 0.2159], ["S", "8j", 0.055, 0.258, 0.312]]}}, "notes_on_the_results": {"notes": ["The formation energy is relative to bcc Rb, fcc Au, black P (measured enthalpies usually start from red P or else from white P, which lies higher), trigonal Se and orthorhombic S₈.", "No moments survive from a start with parallel spins.", "The band gap is indirect, from the zone-boundary point k = (0, 0, 0.5) to a point near k = (0.22, 0, −0.53). At their nearest, the two edges' k-points lie 0.12 Å⁻¹ apart. The least direct gap lies at the zone-boundary point k = (0, 0, 0.5). Here k is in the reciprocal axes of the conventional cell."], "on_the_method": {"known_error": "On compounds with a large volume per atom in our tests, it missed measured formation enthalpies by 0.06 eV per atom and volumes by 1.7% on average. Its competing phases and elements may have used any of our builds. Put on one zero, their energies agreed within 0.13 meV per atom in nine of ten, but about one magnetic run in fifty ended in another state."}}, "run_times": {"relaxation_and_ground_state": ["The learned potential PET-MAD, first guess at the structure, which DFT may not use (12 atoms): 17 s on 4 vCPUs (AMD EPYC).", "r²SCAN+rVV10 single point, 2 runs (12 atoms): 14 s (3×3×3 k-mesh) and 29 s (30 k-points, spin-polarised) on 4 vCPUs (Intel Xeon).", "r²SCAN+rVV10 single point (12 atoms, 135 k-points): 6 s on 16 vCPUs (AMD EPYC).", "r²SCAN+rVV10 relaxation (12 atoms, 30 k-points, 9 steps): 9 s on 16 vCPUs (AMD EPYC).", "r²SCAN+rVV10 single point with band energies (12 atoms, 30 k-points, bands at 75 k-points): 10 s on 16 vCPUs (Intel Xeon).", "r²SCAN+rVV10 single point with band energies (12 atoms, 30 k-points, bands at 28 k-points): 20 s on 4 vCPUs (Intel Xeon).", "r²SCAN+rVV10+SOC single point with band energies (12 atoms, 3×3×3 k-mesh, bands at 10 k-points): 9 s on 16 vCPUs (AMD EPYC).", "Together these used 14 vCPU-minutes."]}}